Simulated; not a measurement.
{"series": "star-C4* → CCC* + C* (star-C4 is three bare carbon atoms around a fourth, C4), on the clean faces of conductors", "what_changes": "the face", "about": "These values are gathered from the members' own records, and the series may have further members that aren't given here. A pair of members is compared in the methods that have both. The methods disagree on it if two put it in opposite orders, each by more than any stated margin, and it's otherwise too close to tell if one is within that margin. Signs are counted likewise. A percentage is null where the mean size is within the margin. Agreement between methods doesn't show that they're right.", "quantities": [{"quantity": "the reaction's energy, in eV", "methods_and_checks": ["Plane-wave PAW DFT. rev-vdW-DF2 made the structures and vibrations, from starts that learned potentials proposed, and r²SCAN+rVV10, optB88-vdW and RPBE are single points on those structures. optB88-vdW is close kin to rev-vdW-DF2, so their agreement shows little, and RPBE has no dispersion, so it binds large fragments too weakly. A star marks what is adsorbed. Each fragment is alone in its cell on a clean face, where a film that grows is crowded and rough. Energies are electronic, with no zero-point energy unless they say so. Against 9 binding energies of H, O and small molecules on Ru, Rh and Ir, derived from measurements, the mean absolute error was 0.33 eV (29% of the mean size) in rev-vdW-DF2, 0.49 (43%) in r²SCAN+rVV10, 0.33 (29%) in optB88-vdW and 0.29 (25%) in RPBE. In rev-vdW-DF2, all of them were too strong. RPBE's error is mostly that of NH₃ and two alkanes, which it binds too weakly or not at all. In rev-vdW-DF2, 7 differences between them of over 0.2 eV (0.61 on average) were 25% off, and 100% had the right sign. So rev-vdW-DF2 missed our pass mark (0.2 eV and 25%, with differences under 50% off and 85% right in sign). Trends between faces are barely tested. No measured case had a halogen, a precursor or a large ligand, or was on Mo or a compound. No measured case had B, Si, P, a bare cluster or a C–C scission, and the error in an energy of formation grows with each atom."], "members": [{"member": "Al₃Sc(111)", "note": "C* has an atom of C sunk below the slab's outer ones, and lies 0.60 eV in rev-vdW-DF2 under its lowest pose without that. Sites under a face weren't sought, so another face's or fragment's may have been missed.", "rev-vdW-DF2": -0.46, "r²SCAN+rVV10": -0.3, "optB88-vdW": -0.59, "RPBE": -0.3}, {"member": "Al₃Ta(110)", "rev-vdW-DF2": -0.41, "r²SCAN+rVV10": -0.53, "optB88-vdW": -0.51, "RPBE": -0.47}, {"member": "Al₃Ti(110)", "rev-vdW-DF2": -0.96, "r²SCAN+rVV10": -1.28, "optB88-vdW": -1.02, "RPBE": -1.16}, {"member": "C54-TiSi₂(111)", "note": "C* moves an atom of the slab by 1.31 Å, so it doesn't simply lie on the face as that was cut. CCC* moves an atom of the slab by 0.86 Å, so it doesn't simply lie on the face as that was cut.", "rev-vdW-DF2": -0.11, "r²SCAN+rVV10": 0.1, "optB88-vdW": -0.24, "RPBE": -0.01}, {"member": "CoAl(110)", "note": "star-C4* has a moment, but r²SCAN+rVV10 would make the whole slab a magnet. So that method ran without spin, and its energy includes rev-vdW-DF2's change with spin, of -0.01 eV. star-C4* had the program's warning on its electronic state: unconfirmed state. CCC* has a moment, but r²SCAN+rVV10 would make the whole slab a magnet. So that method ran without spin, and its energy includes rev-vdW-DF2's change with spin, of -0.00 eV. CCC* had the program's warning on its electronic state: unconfirmed state.", "rev-vdW-DF2": -1.37, "r²SCAN+rVV10": -1.53, "optB88-vdW": -1.42, "RPBE": -1.22}, {"member": "CoSi(100)", "note": "C* moves an atom of the slab by 0.83 Å, so it doesn't simply lie on the face as that was cut.", "rev-vdW-DF2": 0.2, "r²SCAN+rVV10": 0.16, "optB88-vdW": 0.15, "RPBE": 0.24}, {"member": "CoSi₂(111)", "note": "C* moves an atom of the slab by 1.04 Å, so it doesn't simply lie on the face as that was cut. CCC* moves an atom of the slab by 1.05 Å, so it doesn't simply lie on the face as that was cut.", "rev-vdW-DF2": 0.2, "r²SCAN+rVV10": 0.23, "optB88-vdW": 0.14, "RPBE": 0.25}, {"member": "CsCl-type RuSi(110)", "rev-vdW-DF2": -0.11, "r²SCAN+rVV10": -0.39, "optB88-vdW": 0.04, "RPBE": 0.12}, {"member": "Ir(111)", "rev-vdW-DF2": -0.29, "r²SCAN+rVV10": -0.45, "optB88-vdW": -0.31, "RPBE": -0.23}, {"member": "Ir(211)", "note": "star-C4* moves an atom of the slab by 1.18 Å, so it doesn't simply lie on the face as that was cut.", "rev-vdW-DF2": -0.87, "r²SCAN+rVV10": -1.09, "optB88-vdW": -0.75, "RPBE": -0.77}, {"member": "IrAl(110)", "rev-vdW-DF2": -0.65, "r²SCAN+rVV10": -0.81, "optB88-vdW": -0.72, "RPBE": -0.62}, {"member": "IrSi(011)", "rev-vdW-DF2": 0.44, "r²SCAN+rVV10": 0.3, "optB88-vdW": 0.38, "RPBE": 0.3}, {"member": "MnP-type RhSi(011)", "rev-vdW-DF2": -0.29, "r²SCAN+rVV10": -0.47, "optB88-vdW": -0.4, "RPBE": -0.43}, {"member": "Mo(110)", "rev-vdW-DF2": -1.58, "r²SCAN+rVV10": -1.75, "optB88-vdW": -1.57, "RPBE": -1.46}, {"member": "Mo(321)", "rev-vdW-DF2": -1.31, "r²SCAN+rVV10": -1.37, "optB88-vdW": -1.23, "RPBE": -1.26}, {"member": "Mo₃Si(110)", "note": "star-C4* moves an atom of the slab by 1.42 Å, so it doesn't simply lie on the face as that was cut.", "rev-vdW-DF2": -0.35, "r²SCAN+rVV10": -0.57, "optB88-vdW": -0.37, "RPBE": -0.41}, {"member": "NbSi₂(10-12)", "note": "CCC* moves an atom of the slab by 0.91 Å, so it doesn't simply lie on the face as that was cut.", "rev-vdW-DF2": 0.1, "r²SCAN+rVV10": 0.18, "optB88-vdW": -0.02, "RPBE": 0.15}, {"member": "NiAl(110)", "rev-vdW-DF2": -1.21, "r²SCAN+rVV10": -1.51, "optB88-vdW": -1.27, "RPBE": -1.15}, {"member": "NiSi(111)", "note": "star-C4* moves an atom of the slab by 1.27 Å, so it doesn't simply lie on the face as that was cut. C* moves distant atoms of the slab by up to 0.46 Å, so its energy may include a change of the face itself.", "rev-vdW-DF2": -0.83, "r²SCAN+rVV10": -1.11, "optB88-vdW": -0.86, "RPBE": -0.68}, {"member": "NiSi₂(111)", "note": "star-C4* moves an atom of the slab by 1.37 Å, so it doesn't simply lie on the face as that was cut.", "rev-vdW-DF2": -0.61, "r²SCAN+rVV10": -0.5, "optB88-vdW": -0.55, "RPBE": -0.98}, {"member": "PtSi(011)", "note": "star-C4* moves an atom of the slab by 1.4 Å, so it doesn't simply lie on the face as that was cut. CCC* moves an atom of the slab by 0.86 Å, so it doesn't simply lie on the face as that was cut.", "rev-vdW-DF2": -0.64, "r²SCAN+rVV10": -0.86, "optB88-vdW": -0.64, "RPBE": -0.81}, {"member": "Rh(111)", "rev-vdW-DF2": -0.65, "r²SCAN+rVV10": -0.89, "optB88-vdW": -0.66, "RPBE": -0.58}, {"member": "Rh(211)", "rev-vdW-DF2": -1.23, "r²SCAN+rVV10": -1.38, "optB88-vdW": -1.17, "RPBE": -1.18}, {"member": "RhAl(110)", "rev-vdW-DF2": -0.57, "r²SCAN+rVV10": -0.71, "optB88-vdW": -0.65, "RPBE": -0.33}, {"member": "Ru(0001)", "rev-vdW-DF2": -0.64, "r²SCAN+rVV10": -0.83, "optB88-vdW": -0.68, "RPBE": -0.62}, {"member": "Ru(10-15)", "rev-vdW-DF2": -1.14, "r²SCAN+rVV10": -1.22, "optB88-vdW": -1.13, "RPBE": -1.13}, {"member": "RuAl(100)", "rev-vdW-DF2": -1.18, "r²SCAN+rVV10": -1.04, "optB88-vdW": -1.39, "RPBE": -1.76}, {"member": "TaSi₂(10-12)", "note": "C* moves an atom of the slab by 0.83 Å, so it doesn't simply lie on the face as that was cut. CCC* moves an atom of the slab by 0.9 Å, so it doesn't simply lie on the face as that was cut.", "rev-vdW-DF2": 0.28, "r²SCAN+rVV10": 0.34, "optB88-vdW": 0.14, "RPBE": 0.31}, {"member": "tetragonal MoSi₂(112)", "note": "star-C4* moves an atom of the slab by 0.91 Å, so it doesn't simply lie on the face as that was cut. C* moves distant atoms of the slab by up to 0.43 Å, so its energy may include a change of the face itself. CCC* moves distant atoms of the slab by up to 0.52 Å, so its energy may include a change of the face itself.", "rev-vdW-DF2": -0.22, "r²SCAN+rVV10": -0.38, "optB88-vdW": -0.31, "RPBE": -0.38}, {"member": "tetragonal WSi₂(112)", "note": "star-C4* moves an atom of the slab by 0.9 Å, so it doesn't simply lie on the face as that was cut. C* moves distant atoms of the slab by up to 0.41 Å, so its energy may include a change of the face itself. CCC* moves distant atoms of the slab by up to 0.5 Å, so its energy may include a change of the face itself.", "rev-vdW-DF2": -0.37, "r²SCAN+rVV10": -0.55, "optB88-vdW": -0.45, "RPBE": -0.52}, {"member": "γ-TiAl(110)", "rev-vdW-DF2": -0.39, "r²SCAN+rVV10": -0.48, "optB88-vdW": -0.39, "RPBE": -0.4}, {"member": "δ-Ni₂Si(100)", "note": "star-C4* moves an atom of the slab by 0.8 Å, so it doesn't simply lie on the face as that was cut.", "rev-vdW-DF2": -0.08, "r²SCAN+rVV10": -0.28, "optB88-vdW": -0.03, "RPBE": -0.36}, {"member": "θ-CuAl₂(001)", "note": "star-C4* moves an atom of the slab by 1.47 Å, so it doesn't simply lie on the face as that was cut. CCC* moves an atom of the slab by 0.86 Å, so it doesn't simply lie on the face as that was cut.", "rev-vdW-DF2": -0.96, "r²SCAN+rVV10": -1.02, "optB88-vdW": -1.08, "RPBE": -1.34}], "agreement": {"margin": 0.05, "all methods but RPBE": {"on_each_member's_sign": {"agree": 29, "disagree": 1, "too_close_to_tell": 3}, "on_each_pair's_order": {"agree": 452, "disagree": 25, "too_close_to_tell": 51}}, "all methods": {"on_each_member's_sign": {"agree": 29, "disagree": 2, "too_close_to_tell": 2}, "on_each_pair's_order": {"agree": 421, "disagree": 50, "too_close_to_tell": 57}}, "r²SCAN+rVV10 against rev-vdW-DF2": {"on_each_member's_sign": {"agree": 32, "disagree": 1}, "on_each_pair's_order": {"agree": 469, "disagree": 14, "too_close_to_tell": 45}, "mean_difference": -0.113, "mean_absolute_difference_as_percent_of_the_mean_size": 25.7, "mean_absolute_difference_in_changes_between_members_as_percent_of_their_mean_size": 25.5}, "optB88-vdW against rev-vdW-DF2": {"on_each_member's_sign": {"agree": 30, "disagree": 0, "too_close_to_tell": 3}, "on_each_pair's_order": {"agree": 480, "disagree": 2, "too_close_to_tell": 46}, "mean_difference": -0.0394, "mean_absolute_difference_as_percent_of_the_mean_size": 11.5, "mean_absolute_difference_in_changes_between_members_as_percent_of_their_mean_size": 14.7}, "RPBE against rev-vdW-DF2": {"on_each_member's_sign": {"agree": 31, "disagree": 1, "too_close_to_tell": 1}, "on_each_pair's_order": {"agree": 453, "disagree": 24, "too_close_to_tell": 51}, "mean_difference": -0.0282, "mean_absolute_difference_as_percent_of_the_mean_size": 21.6, "mean_absolute_difference_in_changes_between_members_as_percent_of_their_mean_size": 32.7}}}, {"quantity": "the barrier, as the rise from the reactants to the highest of them, the top and the products, in eV", "methods_and_checks": ["Plane-wave PAW DFT. rev-vdW-DF2 made the structures and vibrations, from starts that learned potentials proposed, and r²SCAN+rVV10, optB88-vdW and RPBE are single points on those structures. optB88-vdW is close kin to rev-vdW-DF2, so their agreement shows little, and RPBE has no dispersion, so it binds large fragments too weakly. A star marks what is adsorbed. Each fragment is alone in its cell on a clean face, where a film that grows is crowded and rough. Energies are electronic, with no zero-point energy unless they say so. Against 15 barriers of small molecules on Ru, Rh, Ir and NiAl, derived from measurements (three are those of functionals that match molecular beams, one of them RPBE), the mean absolute error was 0.41 eV (46% of the mean size) in rev-vdW-DF2, 0.50 (55%) in r²SCAN+rVV10, 0.35 (39%) in optB88-vdW and 0.16 (18%) in RPBE. On average rev-vdW-DF2 put the 7 from the gas 0.56 eV (77%) too low, the 5 splittings on the surface 0.29 eV (31%) too low and the 3 recombinations 0.28 eV (22%) too high. In rev-vdW-DF2, 29 differences between them of over 0.2 eV (0.87 on average) were 58% off, and 86% had the right sign. So rev-vdW-DF2 missed our pass mark (0.2 eV and 25%, with differences under 50% off and 85% right in sign). RPBE met it. Trends between faces are barely tested. No measured case had a halogen, a precursor or a large ligand, or was on Mo or a silicide. No measured case had B, Si, P, a bare cluster or a C–C scission, and the error in an energy of formation grows with each atom."], "members": [{"member": "Al₃Sc(111)", "note": "C* has an atom of C sunk below the slab's outer ones, and lies 0.60 eV in rev-vdW-DF2 under its lowest pose without that. Sites under a face weren't sought, so another face's or fragment's may have been missed.", "rev-vdW-DF2": 1.91, "r²SCAN+rVV10": 2.02, "optB88-vdW": 1.83, "RPBE": 1.94}, {"member": "Al₃Ta(110)", "rev-vdW-DF2": 1.13, "r²SCAN+rVV10": 1.17, "optB88-vdW": 1.06, "RPBE": 1.13}, {"member": "Al₃Ti(110)", "rev-vdW-DF2": 0.98, "r²SCAN+rVV10": 0.84, "optB88-vdW": 0.97, "RPBE": 0.78}, {"member": "C54-TiSi₂(111)", "note": "C* moves an atom of the slab by 1.31 Å, so it doesn't simply lie on the face as that was cut. CCC* moves an atom of the slab by 0.86 Å, so it doesn't simply lie on the face as that was cut. The top moves an atom of the slab by 0.93 Å, so it doesn't simply lie on the face as that was cut.", "rev-vdW-DF2": 0.99, "r²SCAN+rVV10": 1.14, "optB88-vdW": 0.78, "RPBE": 1.04}, {"member": "CoAl(110)", "note": "star-C4* has a moment, but r²SCAN+rVV10 would make the whole slab a magnet. So that method ran without spin, and its energy includes rev-vdW-DF2's change with spin, of -0.01 eV. star-C4* had the program's warning on its electronic state: unconfirmed state. CCC* has a moment, but r²SCAN+rVV10 would make the whole slab a magnet. So that method ran without spin, and its energy includes rev-vdW-DF2's change with spin, of -0.00 eV. CCC* had the program's warning on its electronic state: unconfirmed state.", "rev-vdW-DF2": 0.59, "r²SCAN+rVV10": 0.59, "optB88-vdW": 0.58, "RPBE": 0.67}, {"member": "CoSi(100)", "note": "C* moves an atom of the slab by 0.83 Å, so it doesn't simply lie on the face as that was cut.", "rev-vdW-DF2": 1.5, "r²SCAN+rVV10": 1.49, "optB88-vdW": 1.44, "RPBE": 1.48}, {"member": "CoSi₂(111)", "note": "C* moves an atom of the slab by 1.04 Å, so it doesn't simply lie on the face as that was cut. CCC* moves an atom of the slab by 1.05 Å, so it doesn't simply lie on the face as that was cut. The top moves an atom of the slab by 1.09 Å, so it doesn't simply lie on the face as that was cut. The minimum just after the top lies 0.24 eV below the products apart, so the way back from there is that much higher.", "rev-vdW-DF2": 1.32, "r²SCAN+rVV10": 1.4, "optB88-vdW": 1.21, "RPBE": 1.27}, {"member": "CsCl-type RuSi(110)", "rev-vdW-DF2": 1.22, "r²SCAN+rVV10": 1.2, "optB88-vdW": 1.22, "RPBE": 1.26}, {"member": "Ir(111)", "rev-vdW-DF2": 0.74, "r²SCAN+rVV10": 0.74, "optB88-vdW": 0.72, "RPBE": 0.79}, {"member": "Ir(211)", "note": "star-C4* moves an atom of the slab by 1.18 Å, so it doesn't simply lie on the face as that was cut.", "rev-vdW-DF2": 0.77, "r²SCAN+rVV10": 0.69, "optB88-vdW": 0.95, "RPBE": 0.93}, {"member": "IrAl(110)", "rev-vdW-DF2": 0.74, "r²SCAN+rVV10": 0.76, "optB88-vdW": 0.71, "RPBE": 0.74}, {"member": "IrSi(011)", "rev-vdW-DF2": 1.34, "r²SCAN+rVV10": 1.46, "optB88-vdW": 1.18, "RPBE": 1.27}, {"member": "MnP-type RhSi(011)", "rev-vdW-DF2": 1.0, "r²SCAN+rVV10": 1.04, "optB88-vdW": 0.92, "RPBE": 0.94}, {"member": "Mo(110)", "rev-vdW-DF2": 0.29, "r²SCAN+rVV10": 0.27, "optB88-vdW": 0.28, "RPBE": 0.3}, {"member": "Mo(321)", "rev-vdW-DF2": 0.21, "r²SCAN+rVV10": 0.29, "optB88-vdW": 0.29, "RPBE": 0.22}, {"member": "Mo₃Si(110)", "note": "star-C4* moves an atom of the slab by 1.42 Å, so it doesn't simply lie on the face as that was cut. The top moves an atom of the slab by 1.22 Å, so it doesn't simply lie on the face as that was cut.", "rev-vdW-DF2": 0.3, "r²SCAN+rVV10": 0.26, "optB88-vdW": 0.3, "RPBE": 0.32}, {"member": "NbSi₂(10-12)", "note": "CCC* moves an atom of the slab by 0.91 Å, so it doesn't simply lie on the face as that was cut. The top moves an atom of the slab by 0.92 Å, so it doesn't simply lie on the face as that was cut. The minimum just after the top lies 0.27 eV below the products apart, so the way back from there is that much higher.", "rev-vdW-DF2": 0.91, "r²SCAN+rVV10": 0.99, "optB88-vdW": 0.85, "RPBE": 0.92}, {"member": "NiAl(110)", "rev-vdW-DF2": 0.76, "r²SCAN+rVV10": 0.73, "optB88-vdW": 0.73, "RPBE": 0.84}, {"member": "NiSi(111)", "note": "star-C4* moves an atom of the slab by 1.27 Å, so it doesn't simply lie on the face as that was cut. C* moves distant atoms of the slab by up to 0.46 Å, so its energy may include a change of the face itself. The top moves an atom of the slab by 1.59 Å, so it doesn't simply lie on the face as that was cut.", "rev-vdW-DF2": 1.32, "r²SCAN+rVV10": 1.33, "optB88-vdW": 1.27, "RPBE": 1.41}, {"member": "NiSi₂(111)", "note": "star-C4* moves an atom of the slab by 1.37 Å, so it doesn't simply lie on the face as that was cut. The top moves an atom of the slab by 0.96 Å, so it doesn't simply lie on the face as that was cut. ", "rev-vdW-DF2": 0.7, "r²SCAN+rVV10": 0.68, "optB88-vdW": 0.93, "RPBE": 0.63}, {"member": "PtSi(011)", "note": "star-C4* moves an atom of the slab by 1.4 Å, so it doesn't simply lie on the face as that was cut. CCC* moves an atom of the slab by 0.86 Å, so it doesn't simply lie on the face as that was cut. The top moves an atom of the slab by 1.46 Å, so it doesn't simply lie on the face as that was cut.", "rev-vdW-DF2": 0.69, "r²SCAN+rVV10": 0.69, "optB88-vdW": 0.61, "RPBE": 0.67}, {"member": "Rh(111)", "rev-vdW-DF2": 0.65, "r²SCAN+rVV10": 0.63, "optB88-vdW": 0.63, "RPBE": 0.7}, {"member": "Rh(211)", "rev-vdW-DF2": 0.41, "r²SCAN+rVV10": 0.41, "optB88-vdW": 0.49, "RPBE": 0.45}, {"member": "RhAl(110)", "rev-vdW-DF2": 0.87, "r²SCAN+rVV10": 0.81, "optB88-vdW": 0.88, "RPBE": 0.84}, {"member": "Ru(0001)", "rev-vdW-DF2": 0.69, "r²SCAN+rVV10": 0.69, "optB88-vdW": 0.67, "RPBE": 0.72}, {"member": "Ru(10-15)", "rev-vdW-DF2": 0.38, "r²SCAN+rVV10": 0.39, "optB88-vdW": 0.46, "RPBE": 0.44}, {"member": "RuAl(100)", "rev-vdW-DF2": 0.37, "r²SCAN+rVV10": 0.37, "optB88-vdW": 0.36, "RPBE": 0.19}, {"member": "TaSi₂(10-12)", "note": "C* moves an atom of the slab by 0.83 Å, so it doesn't simply lie on the face as that was cut. CCC* moves an atom of the slab by 0.9 Å, so it doesn't simply lie on the face as that was cut. The top moves an atom of the slab by 0.89 Å, so it doesn't simply lie on the face as that was cut. The minimum just after the top lies 0.32 eV below the products apart, so the way back from there is that much higher.", "rev-vdW-DF2": 0.89, "r²SCAN+rVV10": 0.98, "optB88-vdW": 0.83, "RPBE": 0.9}, {"member": "tetragonal MoSi₂(112)", "note": "star-C4* moves an atom of the slab by 0.91 Å, so it doesn't simply lie on the face as that was cut. C* moves distant atoms of the slab by up to 0.43 Å, so its energy may include a change of the face itself. CCC* moves distant atoms of the slab by up to 0.52 Å, so its energy may include a change of the face itself. The top moves distant atoms of the slab by up to 0.51 Å, so its energy may include a change of the face itself.", "rev-vdW-DF2": 0.96, "r²SCAN+rVV10": 0.82, "optB88-vdW": 0.9, "RPBE": 0.82}, {"member": "tetragonal WSi₂(112)", "note": "star-C4* moves an atom of the slab by 0.9 Å, so it doesn't simply lie on the face as that was cut. C* moves distant atoms of the slab by up to 0.41 Å, so its energy may include a change of the face itself. CCC* moves distant atoms of the slab by up to 0.5 Å, so its energy may include a change of the face itself. The top moves distant atoms of the slab by up to 0.53 Å, so its energy may include a change of the face itself.", "rev-vdW-DF2": 0.8, "r²SCAN+rVV10": 0.63, "optB88-vdW": 0.74, "RPBE": 0.69}, {"member": "γ-TiAl(110)", "rev-vdW-DF2": 1.11, "r²SCAN+rVV10": 1.15, "optB88-vdW": 1.04, "RPBE": 1.09}, {"member": "δ-Ni₂Si(100)", "note": "star-C4* moves an atom of the slab by 0.8 Å, so it doesn't simply lie on the face as that was cut.", "rev-vdW-DF2": 0.84, "r²SCAN+rVV10": 0.73, "optB88-vdW": 0.84, "RPBE": 0.85}, {"member": "θ-CuAl₂(001)", "note": "star-C4* moves an atom of the slab by 1.47 Å, so it doesn't simply lie on the face as that was cut. CCC* moves an atom of the slab by 0.86 Å, so it doesn't simply lie on the face as that was cut. The top moves an atom of the slab by 1.59 Å, so it doesn't simply lie on the face as that was cut.", "rev-vdW-DF2": 0.63, "r²SCAN+rVV10": 0.69, "optB88-vdW": 0.57, "RPBE": 0.61}], "agreement": {"margin": 0.05, "all methods but RPBE": {"on_each_member's_sign": {"agree": 33, "disagree": 0}, "on_each_pair's_order": {"agree": 416, "disagree": 31, "too_close_to_tell": 81}}, "all methods": {"on_each_member's_sign": {"agree": 33, "disagree": 0}, "on_each_pair's_order": {"agree": 400, "disagree": 41, "too_close_to_tell": 87}}, "r²SCAN+rVV10 against rev-vdW-DF2": {"on_each_member's_sign": {"agree": 33, "disagree": 0}, "on_each_pair's_order": {"agree": 442, "disagree": 8, "too_close_to_tell": 78}, "mean_difference": 0.00212, "mean_absolute_difference_as_percent_of_the_mean_size": 6.4, "mean_absolute_difference_in_changes_between_members_as_percent_of_their_mean_size": 19.9}, "optB88-vdW against rev-vdW-DF2": {"on_each_member's_sign": {"agree": 33, "disagree": 0}, "on_each_pair's_order": {"agree": 447, "disagree": 14, "too_close_to_tell": 67}, "mean_difference": -0.0233, "mean_absolute_difference_as_percent_of_the_mean_size": 7.5, "mean_absolute_difference_in_changes_between_members_as_percent_of_their_mean_size": 20.5}, "RPBE against rev-vdW-DF2": {"on_each_member's_sign": {"agree": 33, "disagree": 0}, "on_each_pair's_order": {"agree": 443, "disagree": 13, "too_close_to_tell": 72}, "mean_difference": -0.00485, "mean_absolute_difference_as_percent_of_the_mean_size": 6.5, "mean_absolute_difference_in_changes_between_members_as_percent_of_their_mean_size": 19.7}}}]}